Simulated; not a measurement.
{"formula": "YAc2MoO6", "space_group": "P2_1/c", "property": "electric field gradients and quadrupole couplings", "method": {"name": "r²SCAN+U (U = 2.7 eV on Mo)", "program": "dft", "known_error": "In our tests on 74 crystals, none a known magnet or with a U, 83 quadrupole couplings lay typically 10% from the measured ones, but small ones can be far off, and in four salts with nearly degenerate d orbitals Fe's Mössbauer splittings were mostly 1.6 to 3 times too large."}, "notes": ["The gradients are for atoms at rest. Vzz is the tensor's principal value of largest size. A coupling is the size of eQVzz/h, for the isotope's tabulated quadrupole moment Q (Stone, IAEA, INDC(NDS)-0833, 2021). A site's number counts its element's sites in the structure's order.", "We haven't compared a gradient at Ac with measurement, so the known error doesn't cover it.", "The gradients are those of the magnetic state, whose order, uneven filling of the orbitals or slight distortion can give a site a gradient or an asymmetry that the structure's symmetry forbids. Where it makes a site's atoms differ, the largest is given. An NQR line leaves out the hyperfine field of that order, which would split it.", "The values leave out spin–orbit coupling.", "The remaining notes are on the crystal's structure and ground state.", "The gap in r²SCAN+U may be too narrow, but a U on Mo or W can also open a gap in a crystal that is really a metal.", "r²SCAN+U can choose the wrong magnetic order, or give one to a crystal that really has none."], "structure": {"cell": {"a": 5.915, "b": 6.042, "c": 10.266, "beta": 124.92}, "sites": [["Y", "2a", 0, 0, 0], ["Ac", "4e", 0.2618, 0.0449, 0.7505], ["Mo", "2d", 0.5, 0, 0.5], ["O", "4e", 0.1574, 0.0361, 0.256], ["O", "4e", 0.2633, 0.7006, 0.0531], ["O", "4e", 0.3545, 0.2097, 0.0521]], "relaxed_in": "r²SCAN+U (U = 2.7 eV on Mo)", "starting_structure": "a calculated one from the Alexandria database"}, "values": {"sites": {"Y": {"Vzz_1e21_V_per_m2": 1.49, "asymmetry": 0.32}, "Ac": {"Vzz_1e21_V_per_m2": -27.5, "asymmetry": 0.16}, "Mo": {"Vzz_1e21_V_per_m2": -0.59, "asymmetry": 0.79, "isotope": "95Mo", "quadrupole_coupling_size_MHz": 0.313, "highest_NQR_line_MHz": 0.086}, "O1": {"Vzz_1e21_V_per_m2": 2.45, "asymmetry": 0.6, "Vzz_axis": "towards a neighbouring Mo", "isotope": "17O", "quadrupole_coupling_size_MHz": 1.52, "highest_NQR_line_MHz": 0.429}, "O2": {"Vzz_1e21_V_per_m2": -2.65, "asymmetry": 0.47, "Vzz_axis": "at 83° to its shortest bond (to Mo)", "isotope": "17O", "quadrupole_coupling_size_MHz": 1.64, "highest_NQR_line_MHz": 0.472}, "O3": {"Vzz_1e21_V_per_m2": -2.66, "asymmetry": 0.42, "Vzz_axis": "at 84° to its shortest bond (to Mo)", "isotope": "17O", "quadrupole_coupling_size_MHz": 1.65, "highest_NQR_line_MHz": 0.479}}}, "ground_state": {"method": "r²SCAN+U", "program": "dft", "energy_above_hull_meV_per_atom": 11, "magnetic_order": "antiferromagnetic"}, "notes_on_the_results": {"notes": ["By Löwdin's projections, O1's p orbital along the axis of Vzz holds 1.61 electrons, and the two across it 1.67 each on average; O2's p orbital along the axis of Vzz holds 1.68 electrons, and the two across it 1.64 each on average; O3's p orbital along the axis of Vzz holds 1.69 electrons, and the two across it 1.63 each on average. These counts move charge from anions to cations, so they compare only between sites with like neighbours, and to about 0.03 electron. In our tests an imbalance of under 0.2 electron followed the gradient poorly."]}, "run_times": {"this_property": ["r²SCAN+U single point with electric field gradients (20 atoms, 140 k-points, spin-polarised): 51 s on 16 vCPUs (AMD EPYC).", "r²SCAN+U single point (20 atoms, 140 k-points, spin-polarised): 47 s on 16 vCPUs (AMD EPYC).", "Together these used 26 vCPU-minutes."]}}